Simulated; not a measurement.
{"formula": "RbAgSe4", "space_group": "P2_12_12_1", "property": "point defect", "of": {"defect": "I on Se's site", "site": ["Se", "4a", 0.1917, 0.8617, 0.1034]}, "method": {"name": "r²SCAN+rVV10 supercell at one k-point, searched from several starting structures in PBEsol, corrected for its size, and set against HSE06's band edges", "program": "VASP 6.6.1, with our DFT code for the band edges and the permittivity, and pydefect 0.10.1 for the correction"}, "notes": ["Charges from +1 to −1 were calculated, in a supercell of 48 atoms whose images lie 10.6 Å apart. There, at one mean-value k-point, away from Γ, VASP relaxed 14 defect structures with PBEsol, and then, with r²SCAN+rVV10, the best at each charge that the defect held. A relaxation stops, often at its first step in the second functional, once it is predicted to gain under 4 meV more in the first or 8 meV in the second, and that gain is counted. One that runs out of steps may have up to 50 meV left. The size correction (after Kumagai and Oba) uses a static permittivity of 8.6 to 9.8 by axis. Of three sites it is on the one that is lowest at a charge of +1, by 0.47 and 0.87 eV in PBEsol. Its other charges were started only there, and on another site its levels may differ. Of the four sites that Se has, only three were calculated.", "I₂ is taken as no richer than at 1000 K and 1 bar, and all else is at 0 K.", "The remaining notes are on the crystal's structure and ground state.", "r²SCAN+rVV10 puts Cu's and Ag's filled d levels too high, so such a compound's gap is typically 0.6 to 1.1 eV too narrow, and can close."], "caution": "Some of these results are doubtful; see the notes after them.", "values": {"host_band_gap_eV": 1.95, "stable_charges": [1, 0, -1], "transition_levels": [{"charges": "+1/0", "above_valence_band_eV": 0.82, "below_conduction_band_eV": 1.13}, {"charges": "0/-1", "above_valence_band_eV": 1.02, "below_conduction_band_eV": 0.93}], "formation_energy_with_fermi_level_at_valence_band_top_eV": {"+1": 0.48, "0": 1.29, "-1": 2.31}, "formation_energy_with_fermi_level_in_mid_gap_eV": 1.29, "growth_for_these_energies": {"favours_the_defect": "most", "chemical_potentials_from_elements_at_0_K_eV": {"I": -1.06, "Se": -0.03}, "in_equilibrium_with": ["I₂ gas at 1000 K and 1 bar", "solid AgSe₂ (structure by analogy)", "solid Rb₂Se₅ from the Materials Project", "solid RbAg₃Se₂ from the Materials Project"]}, "unpaired_electrons": {"+1": 0, "0": 1, "-1": 0}, "capture_of_a_carrier": {"charge_before": -1, "captures": "hole", "zero_phonon_line_eV": 1.02, "relaxation_energy_eV": 0.47, "mean_phonon_energy_meV": 7, "huang_rhys_factor": 69.4, "classical_barrier_to_nonradiative_capture_eV": 0.16, "emission_peak_if_radiative_eV": 0.55, "emission_width_at_300_K_eV": 0.37}}, "structure": {"cell": {"a": 5.765, "b": 8.852, "c": 13.274}, "sites": [["Rb", "4a", 0.1654, 0.055, 0.3388], ["Ag", "4a", 0.0353, 0.1349, 0.0661], ["Se", "4a", 0.0873, 0.5799, 0.9227], ["Se", "4a", 0.1301, 0.6825, 0.6153], ["Se", "4a", 0.135, 0.3626, 0.8168], ["Se", "4a", 0.1917, 0.8617, 0.1034]], "relaxed_in": "r²SCAN+rVV10", "starting_structure": "a measured one from the Crystallography Open Database"}, "ground_state": {"method": "r²SCAN+rVV10", "program": "our DFT code", "energy_above_hull_meV_per_atom": 0, "magnetic_order": "none"}, "notes_on_the_results": {"notes": ["Aligned by the mean electrostatic potential, HSE06's valence-band top lies 0.32 eV below r²SCAN+rVV10's, and its conduction-band bottom 0.28 eV above r²SCAN+rVV10's, whose gap is 1.35 eV with the supercell's settings. Unless it is said below, a deep level stays put while those edges move, so its depth changes by that edge's shift.", "At a charge of +1, it has 1 Ag at 2.92 Å, 3 Se at 2.95 to 3.49 Å and 1 Rb at 3.55 Å, where Se had 3 Se at 2.36 to 3.54 Å, 1 Ag at 2.63 Å and 1 Rb at 3.49 Å. At a charge of 0, with one unpaired electron and 51% of the atoms' spin on one Se and one I, it has 1 Ag at 2.92 Å, 3 Se at 3.17 to 3.46 Å and 1 Rb at 3.51 Å, where Se had 3 Se at 2.36 to 3.54 Å, 1 Ag at 2.63 Å and 1 Rb at 3.49 Å. At a charge of −1, it has 1 Ag at 2.89 Å, 2 Se at 3.29 to 3.37 Å and 1 Rb at 3.39 Å, where Se had 1 Se at 2.36 Å, 1 Ag at 2.63 Å and 1 Rb at 3.49 Å, and lies 0.4 Å off the site, and one Se atom has moved 1.0 Å away from the defect's site.", "At a charge of −1 the defect can capture a hole from the valence-band top, which frees 1.02 eV. The atoms then move, by 15.2 amu^½ Å in mass-weighted distance, and give 0.47 eV to phonons, so the emission peaks at 0.55 eV. Of that relaxation, 0.04 eV is the correction for the cell's size, mostly for the ions' polarisation beyond it. The motion and its forces are only those within the cell. By the forces that set off that motion, the phonons' mean energy is 7 meV, and so the Huang–Rhys factor is 69. That makes the band 0.13 eV wide at half its height in the cold, and 0.37 eV at 300 K. The two states' parabolas cross 0.16 eV up, which is the classical barrier to capture without light. Any error in HSE06's gap passes into these energies. Stiff modes rule the phonons' mean energy, so the Huang–Rhys factor is a lower bound. In our tests in GaN, this method's emission peaks were 0.15 to 0.9 eV too low.", "The charge 0 is stable by only 0.10 eV, which is within this method's error, so it may not be stable at all. Only the nearest neighbours are listed, so longer bonds may be left out."], "on_the_method": {"known_error": "Twenty donors' levels were 0.15 eV from measured ones on average, but the seven deeper than 0.1 eV were 0.4 off and the worst 1.4; formation energies were 0.5 eV off for Schottky and Frenkel pairs, nearly all in halides, and a like calculation of neutral oxygen vacancies was 0.8 eV off."}}, "run_times": {"this_property": ["Our DFT code, r²SCAN single point (24 atoms, 16 k-points): 30 s on 4 vCPUs (AMD EPYC).", "Our DFT code, r²SCAN single point (24 atoms, 60 k-points): 22 s on 16 vCPUs (AMD EPYC).", "Our DFT code, r²SCAN single point with band energies, 2 runs (24 atoms, 16 k-points): 21 s (bands at 21 k-points) and 38 s (bands at 43 k-points) on 16 vCPUs (AMD EPYC).", "Our DFT code, r²SCAN single point with band energies, 2 runs (24 atoms): 36 s (16 k-points, bands at 6 k-points) and 49 s (32 k-points, bands at 4 k-points) on 4 vCPUs (AMD EPYC).", "Our DFT code, HSE06 single point with band energies (24 atoms, 16 k-points, bands at 3 k-points): 4.8 min on 32 vCPUs (AMD EPYC).", "Our DFT code, r²SCAN DFPT Γ-point phonons, permittivity and Born charges with their ground state (24 atoms, 36 k-points, further k-points of its own for the field's response): 6.9 min on 16 vCPUs (AMD EPYC).", "pydefect, finite-size charge corrections, 14 runs: 2 to 3 s each on 4 vCPUs, summing to 29 s.", "Its runs, timed or not, include those on the perfect crystal, and any on an element, but not those behind its hull of competing phases."]}}